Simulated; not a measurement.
{"series": "Core levels of the products of the adsorption of the methylsilanes on Ru(0001), with a quarter layer of O in hcp hollows (2×2)", "what_changes": "the number of methyl groups", "about": "These values are gathered from the members' own records, and the series may have further members that aren't given here. A pair of members is compared in the methods that have both. The methods disagree on it if two put it in opposite orders, each by more than any stated margin, and it's otherwise too close to tell if one is within that margin. Signs are counted likewise. A percentage is null where the mean size is within the margin. Agreement between methods doesn't show that they're right.", "quantities": [{"quantity": "Si 2p3/2 binding energy from the Fermi level, in eV", "methods_and_checks": ["Plane-wave PAW DFT in VASP 6.6.1, as the difference of total energies with and without a core hole, corrected on a surface for the hole's periodic images. Each functional takes the same structure, which r²SCAN+rVV10 in our DFT code relaxed, mostly from a learned potential's proposal. Each element's binding energies are tied to one measured line, so the functionals' agreement on their size shows little, and it's their changes between members that test them. The runs have a frozen core, and on our test molecules r²SCAN's 2p shifts of Al, Si, P and S were on average 6 to 7% larger than all-electron PySCF's, by up to 0.6 eV, and some metals' were off by as large a share or more. A small shift whose initial- and final-state parts nearly cancel can be off by a larger one. A member with unlike atoms of an element gives the sort that its note names. Unless the quantity names an element, that atom can be of another element from one member to the next, as the one that binds comes first. Outside metals each face has its own zero, its vacuum level, so a change of binding energy between faces includes that of their potentials, and spectra wouldn't show it as it stands. Members can differ in their site and coverage, and their own records have the known errors."], "members": [{"member": "SiH4", "note": "2p3/2 of Si in SiH2, bonded to 2 H, and to 3 Ru of the surface; its sort is unchecked against measurements", "r²SCAN": 99.46, "RPBE": 99.52, "PBEsol": 99.58}, {"member": "SiHMe3", "note": "2p3/2 of Si in C3H9Si, bonded to 3 C, and to O of the surface; its sort is unchecked against measurements", "r²SCAN": 100.84, "RPBE": 100.85, "PBEsol": 100.75}], "agreement": {"margin": 0.1, "all methods": {"on_each_member's_sign": {"agree": 2, "disagree": 0}, "on_each_pair's_order": {"agree": 1, "disagree": 0}}, "RPBE against r²SCAN": {"on_each_member's_sign": {"agree": 2, "disagree": 0}, "on_each_pair's_order": {"agree": 1, "disagree": 0}, "mean_difference": 0.035, "mean_absolute_difference_as_percent_of_the_mean_size": 0.0, "mean_absolute_difference_in_changes_between_members_as_percent_of_their_mean_size": 3.6}, "PBEsol against r²SCAN": {"on_each_member's_sign": {"agree": 2, "disagree": 0}, "on_each_pair's_order": {"agree": 1, "disagree": 0}, "mean_difference": 0.015, "mean_absolute_difference_as_percent_of_the_mean_size": 0.1, "mean_absolute_difference_in_changes_between_members_as_percent_of_their_mean_size": 15.2}}}, {"quantity": "shift of the named atom's line from the free molecule's, in eV", "methods_and_checks": ["Plane-wave PAW DFT in VASP 6.6.1, as the difference of total energies with and without a core hole, corrected on a surface for the hole's periodic images. Each functional takes the same structure, which r²SCAN+rVV10 in our DFT code relaxed, mostly from a learned potential's proposal. Each element's binding energies are tied to one measured line, so the functionals' agreement on their size shows little, and it's their changes between members that test them. The runs have a frozen core, and on our test molecules r²SCAN's 2p shifts of Al, Si, P and S were on average 6 to 7% larger than all-electron PySCF's, by up to 0.6 eV, and some metals' were off by as large a share or more. A small shift whose initial- and final-state parts nearly cancel can be off by a larger one. A member with unlike atoms of an element gives the sort that its note names. Unless the quantity names an element, that atom can be of another element from one member to the next, as the one that binds comes first. Outside metals each face has its own zero, its vacuum level, so a change of binding energy between faces includes that of their potentials, and spectra wouldn't show it as it stands. Members can differ in their site and coverage, and their own records have the known errors."], "members": [{"member": "SiH4", "note": "2p3/2 of Si in SiH2, bonded to 2 H, and to 3 Ru of the surface; counted from free SiH4's Si bonded to 4 H; its sort is unchecked against measurements", "r²SCAN": -2.43, "RPBE": -2.56, "PBEsol": -2.22}, {"member": "SiHMe3", "note": "2p3/2 of Si in C3H9Si, bonded to 3 C, and to O of the surface; counted from free SiHMe3's Si bonded to H and 3 C; its sort is unchecked against measurements", "r²SCAN": 0.08, "RPBE": -0.05, "PBEsol": 0.06}], "agreement": {"margin": 0.1, "all methods": {"on_each_member's_sign": {"agree": 1, "disagree": 0, "too_close_to_tell": 1}, "on_each_pair's_order": {"agree": 1, "disagree": 0}}, "RPBE against r²SCAN": {"on_each_member's_sign": {"agree": 1, "disagree": 0, "too_close_to_tell": 1}, "on_each_pair's_order": {"agree": 1, "disagree": 0}, "mean_difference": -0.13, "mean_absolute_difference_as_percent_of_the_mean_size": 10.4, "mean_absolute_difference_in_changes_between_members_as_percent_of_their_mean_size": 0.0}, "PBEsol against r²SCAN": {"on_each_member's_sign": {"agree": 1, "disagree": 0, "too_close_to_tell": 1}, "on_each_pair's_order": {"agree": 1, "disagree": 0}, "mean_difference": 0.095, "mean_absolute_difference_as_percent_of_the_mean_size": 9.2, "mean_absolute_difference_in_changes_between_members_as_percent_of_their_mean_size": 9.2}}}, {"quantity": "shift from the substrate's own line, of a surface atom that the species has changed, in eV", "methods_and_checks": ["Plane-wave PAW DFT in VASP 6.6.1, as the difference of total energies with and without a core hole, corrected on a surface for the hole's periodic images. Each functional takes the same structure, which r²SCAN+rVV10 in our DFT code relaxed, mostly from a learned potential's proposal. Each element's binding energies are tied to one measured line, so the functionals' agreement on their size shows little, and it's their changes between members that test them. The runs have a frozen core, and on our test molecules r²SCAN's 2p shifts of Al, Si, P and S were on average 6 to 7% larger than all-electron PySCF's, by up to 0.6 eV, and some metals' were off by as large a share or more. A small shift whose initial- and final-state parts nearly cancel can be off by a larger one. A member with unlike atoms of an element gives the sort that its note names. Unless the quantity names an element, that atom can be of another element from one member to the next, as the one that binds comes first. Outside metals each face has its own zero, its vacuum level, so a change of binding energy between faces includes that of their potentials, and spectra wouldn't show it as it stands. Members can differ in their site and coverage, and their own records have the known errors."], "members": [{"member": "SiH4", "note": "3d5/2 of surface Ru bonded to H, O and 9 Ru, and to Si of the species; its sort is unchecked against measurements", "r²SCAN": 0.01, "RPBE": 0.0, "PBEsol": -0.02}, {"member": "SiHMe3", "note": "3d5/2 of surface Ru bonded to H, O and 9 Ru; its sort is unchecked against measurements", "r²SCAN": 0.07, "RPBE": 0.06, "PBEsol": 0.06}], "agreement": {"margin": 0.1, "all methods": {"on_each_member's_sign": {"agree": 0, "disagree": 0, "too_close_to_tell": 2}, "on_each_pair's_order": {"agree": 0, "disagree": 0, "too_close_to_tell": 1}}, "RPBE against r²SCAN": {"on_each_member's_sign": {"agree": 0, "disagree": 0, "too_close_to_tell": 2}, "on_each_pair's_order": {"agree": 0, "disagree": 0, "too_close_to_tell": 1}, "mean_difference": -0.01, "mean_absolute_difference_as_percent_of_the_mean_size": null, "mean_absolute_difference_in_changes_between_members_as_percent_of_their_mean_size": null}, "PBEsol against r²SCAN": {"on_each_member's_sign": {"agree": 0, "disagree": 0, "too_close_to_tell": 2}, "on_each_pair's_order": {"agree": 0, "disagree": 0, "too_close_to_tell": 1}, "mean_difference": -0.02, "mean_absolute_difference_as_percent_of_the_mean_size": null, "mean_absolute_difference_in_changes_between_members_as_percent_of_their_mean_size": null}}}]}